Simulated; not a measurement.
{"material": "amorphous Ta₄₄Ti₃₉Ge₁₇ oxide", "family": "optical oxide films and glasses", "design": {"base": "Ta", "second": "Ti", "second_percent": 39, "third": "Ge", "third_percent": 17, "fourth": null, "fourth_percent": 0}, "nominal_atomic_percent": {"Ge": 5.28, "O": 68.94, "Ta": 13.66, "Ti": 12.11}, "method": "One cell of this glass, which learned potentials quenched from the melt and DFT then relaxed. One cell's values scatter about the glass's. Springs kept the hot anions from pairing. So fast a quench leaves more disorder than a real glass has, and the composition may really crystallise or unmix. VASP then calculated the cells in r²SCAN+rVV10 at one k-point, without spin. A cell counts as relaxed if no force is over 0.15 eV/Å. A learned potential proposes how the ions follow a strain or a field, and directions in which it slides are pinned. That can leave one cell's modulus a fifth too high. The moduli are Voigt's averages, an upper bound. Neighbours are counted within 1.32 times the cation's usual distance to its three nearest anions, and their means are over the cations. The mean bond length averages each kind of bond's median. The formation energy is from the elements' crystals and molecules, whose runs had their own cutoff and k-meshes, with no correction. The electrons' responses are plain r²SCAN's. The spectrum is of independent electrons on a finer mesh, with the empty bands raised by HSE06's shift. Tauc's line is fitted where α is 30,000 to 200,000 per cm, and no gap is given where it ends well below the cells' lowest transitions. The index is at 633 nm, from ε∞ in a finite field, with that spectrum's dispersion.", "check_against_measurements": {"summary": "Against measurements on dense films and bulk glasses of oxides and oxynitrides, this method's mean error, and its root-mean-square error in a change, were: density 1% low and 5% (45 cases); Young's modulus 18% low and 21% (29 cases); index 1% high and 3% (34 cases); dielectric constant κ 3% low and 37% (76 cases); Tauc gap 13% low and 23% (31 cases, and 1 with no value). Over amorphous materials of all sorts, they were 1% high and 2% for 50 bond lengths, and 1% high and 13% for 53 coordination numbers. No formation energy or thermal conductivity was compared.", "properties": {"density": {"bar": "met", "least_change_taken_as_resolved": "12%"}, "Young's modulus": {"bar": "missed, with an error in a change of 21% (23% among films), against a bar of 11% and 64% for predicting no change", "least_change_taken_as_resolved": "26%"}, "refractive index": {"bar": "missed, with an error in a change of 4.1% among films, against a bar of 3.5% and 19% for predicting no change", "least_change_taken_as_resolved": "7%"}, "dielectric constant κ": {"bar": "missed, with an error in a change of 37% (45% among films), against a bar of 15% and 90% for predicting no change", "least_change_taken_as_resolved": "57%"}, "Tauc gap": {"bar": "missed, with an error in a change of 23%, against a bar of 9% and 39% for predicting no change", "least_change_taken_as_resolved": "26%"}, "mean bond length": {"bar": "missed, with an error in a change of 2.7% among films, against a bar of 2% and 22% for predicting no change", "least_change_taken_as_resolved": "4%"}, "mean coordination number": {"bar": "missed, with an error in a change of 13% (15% among films), against a bar of 10% and 69% for predicting no change", "least_change_taken_as_resolved": "17%"}}}, "atoms_in_the_cell": {"Ge": 5, "O": 69, "Ta": 14, "Ti": 12}, "density_g_per_cm3": 5.89, "youngs_modulus_gpa": 97.393, "mean_coordination": 5.452, "mean_bond_length_angstrom": 1.934, "formation_energy_ev_per_atom": -2.937, "static_dielectric_constant": 16.141, "refractive_index": 2.145, "tauc_gap_ev": 4.332, "bulk_modulus_gpa": 76.318, "shear_modulus_gpa": 37.828, "electronic_dielectric_constant": 4.399, "hse06_gap_between_levels_at_gamma_ev": 4.368, "failures": [], "structure_from_the_learned_potential": {"cubic_cell_side_angstrom": 10.89, "positions_angstrom": {"Ge": [[7.76, 3.264, 9.662], [9.867, 10.856, 6.51], [3.58, 10.522, 8.843], [6.694, 6.145, 9.709], [5.643, 8.271, 7.584]], "O": [[5.434, 0.875, 1.288], [0.801, 3.884, 9.099], [5.58, 10.352, 3.753], [4.408, 7.587, 3.701], [6.255, 9.087, 1.122], [2.899, 9.98, 5.656], [3.465, 1.344, 4.543], [2.308, 9.388, 8.479], [0.737, 10.751, 6.456], [9.963, 7.243, 4.568], [4.14, 7.592, 8.201], [2.751, 5.151, 10.862], [8.145, 0.104, 10.251], [9.09, 2.946, 10.735], [4.193, 5.142, 5.144], [1.784, 0.78, 2.218], [0.364, 4.976, 6.038], [2.128, 6.059, 2.45], [5.605, 4.095, 3.413], [0.136, 1.534, 10.259], [0.216, 9.634, 3.509], [6.922, 6.742, 2.868], [4.363, 3.292, 1.188], [1.468, 7.039, 9.645], [0.978, 2.472, 7.027], [7.911, 2.243, 4.392], [6.985, 5.747, 0.628], [6.526, 3.931, 7.076], [5.057, 5.591, 9.852], [9.075, 9.908, 5.268], [2.667, 3.451, 3.334], [9.439, 7.487, 1.382], [9.941, 8.121, 9.714], [3.525, 0.298, 10.438], [6.33, 3.211, 10.697], [4.569, 5.776, 2.007], [7.435, 7.667, 10.197], [7.303, 9.024, 7.907], [8.105, 0.899, 1.951], [1.351, 8.13, 1.25], [3.214, 0.885, 7.672], [10.642, 10.193, 0.908], [7.933, 2.106, 8.36], [9.146, 6.655, 7.238], [10.703, 8.506, 7.124], [10.322, 3.443, 3.792], [3.46, 2.849, 9.49], [1.674, 7.426, 6.008], [5.231, 9.891, 8.467], [0.878, 1.786, 4.717], [3.74, 7.677, 0.199], [10.598, 5.357, 0.164], [5.775, 1.193, 9.321], [2.873, 5.165, 8.072], [8.843, 3.962, 6.27], [5.673, 2.344, 5.392], [7.888, 4.928, 9.064], [6.869, 6.018, 5.338], [6.511, 6.669, 7.891], [2.979, 9.27, 2.791], [9.45, 1.631, 6.249], [8.082, 9.183, 2.732], [5.294, 8.62, 5.896], [7.002, 0.568, 6.747], [7.657, 3.754, 2.074], [1.315, 3.451, 1.213], [9.222, 10.387, 8.057], [10.285, 1.884, 1.922], [3.151, 3.042, 6.325]], "Ta": [[7.141, 0.066, 8.563], [3.333, 6.438, 9.466], [6.564, 10.602, 2.169], [10.601, 3.253, 5.739], [7.579, 7.608, 1.327], [5.506, 5.965, 4.015], [2.32, 1.157, 6.006], [4.639, 1.911, 10.651], [1.087, 2.364, 2.849], [4.197, 3.233, 4.708], [7.39, 2.398, 6.264], [3.245, 7.483, 1.968], [0.102, 7.153, 0.063], [9.675, 0.772, 0.35]], "Ti": [[1.647, 9.033, 6.828], [7.571, 5.4, 6.881], [4.3, 9.315, 4.539], [2.379, 3.481, 8.149], [2.912, 4.567, 1.588], [8.691, 2.574, 2.862], [6.023, 4.336, 1.451], [10.811, 6.785, 6.083], [0.085, 3.51, 10.618], [9.134, 8.325, 8.161], [9.492, 8.869, 3.868], [1.244, 9.879, 2.102]]}}, "structure_relaxed_by_dft": {"cubic_cell_side_angstrom": 10.885, "positions_angstrom": {"Ge": [[7.757, 3.26, 9.659], [9.87, 10.841, 6.513], [3.59, 10.514, 8.861], [6.675, 6.144, 9.703], [5.652, 8.261, 7.58]], "O": [[5.443, 0.885, 1.277], [0.77, 3.898, 9.063], [5.58, 10.373, 3.762], [4.417, 7.602, 3.687], [6.194, 9.066, 1.168], [2.901, 9.973, 5.659], [3.473, 1.347, 4.536], [2.312, 9.38, 8.486], [0.747, 10.732, 6.437], [9.965, 7.234, 4.554], [4.139, 7.589, 8.189], [2.739, 5.13, 10.832], [8.126, 0.086, 10.252], [9.092, 2.94, 10.738], [4.188, 5.147, 5.152], [1.782, 0.787, 2.241], [0.365, 4.964, 6.051], [2.103, 6.072, 2.417], [5.606, 4.102, 3.425], [0.16, 1.546, 10.278], [0.217, 9.631, 3.524], [6.914, 6.704, 2.861], [4.368, 3.311, 1.184], [1.458, 7.044, 9.642], [0.985, 2.449, 7.036], [7.901, 2.229, 4.379], [6.986, 5.751, 0.62], [6.516, 3.919, 7.098], [5.039, 5.578, 9.843], [9.073, 9.88, 5.276], [2.669, 3.47, 3.329], [9.437, 7.502, 1.379], [9.915, 8.072, 9.702], [3.508, 0.311, 10.454], [6.323, 3.221, 10.691], [4.549, 5.775, 2.014], [7.391, 7.69, 10.208], [7.319, 9.016, 7.872], [8.113, 0.91, 1.929], [1.364, 8.152, 1.242], [3.256, 0.862, 7.658], [10.634, 10.187, 0.91], [7.94, 2.091, 8.359], [9.156, 6.641, 7.218], [10.71, 8.494, 7.114], [10.319, 3.444, 3.785], [3.452, 2.853, 9.464], [1.681, 7.422, 5.981], [5.251, 9.871, 8.499], [0.891, 1.809, 4.729], [3.749, 7.677, 0.194], [10.605, 5.353, 0.183], [5.758, 1.201, 9.305], [2.86, 5.19, 8.042], [8.826, 3.95, 6.266], [5.667, 2.342, 5.4], [7.892, 4.929, 9.062], [6.871, 6.029, 5.359], [6.515, 6.66, 7.89], [2.97, 9.278, 2.805], [9.448, 1.624, 6.236], [8.076, 9.191, 2.719], [5.302, 8.616, 5.885], [7.004, 0.552, 6.737], [7.653, 3.759, 2.066], [1.325, 3.437, 1.208], [9.236, 10.377, 8.068], [10.285, 1.865, 1.935], [3.154, 3.041, 6.326]], "Ta": [[7.13, 0.052, 8.56], [3.314, 6.443, 9.459], [6.562, 10.601, 2.173], [10.603, 3.235, 5.743], [7.561, 7.614, 1.321], [5.508, 5.977, 4.04], [2.332, 1.147, 6.015], [4.637, 1.924, 10.639], [1.072, 2.382, 2.854], [4.191, 3.237, 4.698], [7.381, 2.385, 6.266], [3.249, 7.493, 1.964], [0.095, 7.152, 0.087], [9.665, 0.773, 0.348]], "Ti": [[1.66, 9.016, 6.827], [7.576, 5.372, 6.893], [4.301, 9.325, 4.538], [2.375, 3.507, 8.131], [2.902, 4.577, 1.582], [8.683, 2.576, 2.856], [6.016, 4.354, 1.463], [10.814, 6.776, 6.068], [0.1, 3.508, 10.596], [9.138, 8.302, 8.135], [9.489, 8.861, 3.863], [1.245, 9.889, 2.109]]}}, "run_times": ["melt and quench on the learned potential PET-MAD-S 1.6 (with VASP's single points, to correct its pressure), 6 runs (100 to 103 atoms): 11,080 to 25,436 s each on 4 vCPUs (AMD EPYC).", "r²SCAN+rVV10 relaxation in VASP, 6 runs (100 to 103 atoms): 853 to 4,012 s each on 16 vCPUs (AMD EPYC).", "r²SCAN response to a field in VASP, 4 runs (100 to 103 atoms): 2,383 to 2,990 s each on 16 vCPUs (AMD EPYC).", "r²SCAN+rVV10 force constants in VASP, 4 runs (100 to 103 atoms): 1,261 to 1,901 s each on 16 vCPUs (AMD EPYC, Intel Xeon).", "r²SCAN+rVV10 elastic constants in VASP, 6 runs (100 to 103 atoms): 1,668 to 4,410 s each on 16 vCPUs (AMD EPYC, Intel Xeon).", "HSE06 levels in VASP, 4 runs (100 to 103 atoms): 227 to 670 s each on 16 vCPUs (AMD EPYC).", "r²SCAN optical spectrum in VASP, 4 runs (100 to 103 atoms): 886 to 990 s each on 16 vCPUs (AMD EPYC)."]}